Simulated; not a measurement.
{"series": "S on O in ZnO", "what_changes": "the dopant's concentration, and with it the shape of its ordered array", "about": "These values are gathered from the members' own records, and the series may have further members that aren't given here. A pair of members is compared in the methods that have both. The methods disagree on it if two put it in opposite orders, each by more than any stated margin, and it's otherwise too close to tell if one is within that margin. Signs are counted likewise. A percentage is null where the mean size is within the margin. Agreement between methods doesn't show that they're right.", "quantities": [{"quantity": "free electrons for each dopant, with holes negative", "methods_and_checks": ["Plane-wave PAW calculations in VASP 6.6.1 (our patched build) of ordered supercells with the undoped lattice, on r²SCAN's structures (with rVV10 in a layered host), with no spin–orbit coupling. Our own script unfolds their bands onto the host's."], "members": [{"member": "1.39% of the O sites (5.9×10²⁰ cm⁻³)", "r²SCAN": 0.0, "TASK": 0.0, "LAK": 0.0}, {"member": "2.78% of the O sites (1.2×10²¹ cm⁻³)", "HSE06": 0.0, "r²SCAN": 0.0, "TASK": 0.0, "LAK": 0.0}, {"member": "6.25% of the O sites (2.6×10²¹ cm⁻³)", "note": "In HSE06 a band edge isn't well defined.", "HSE06": 0.0, "r²SCAN": 0.0, "TASK": 0.0, "LAK": 0.0}], "agreement": {"margin": 0.15, "all methods": {"on_each_member's_sign": {"agree": 0, "disagree": 0, "too_close_to_tell": 3}, "on_each_pair's_order": {"agree": 0, "disagree": 0, "too_close_to_tell": 3}}, "TASK against r²SCAN": {"on_each_member's_sign": {"agree": 0, "disagree": 0, "too_close_to_tell": 3}, "on_each_pair's_order": {"agree": 0, "disagree": 0, "too_close_to_tell": 3}, "mean_difference": 0.0, "mean_absolute_difference_as_percent_of_the_mean_size": null, "mean_absolute_difference_in_changes_between_members_as_percent_of_their_mean_size": null}, "LAK against r²SCAN": {"on_each_member's_sign": {"agree": 0, "disagree": 0, "too_close_to_tell": 3}, "on_each_pair's_order": {"agree": 0, "disagree": 0, "too_close_to_tell": 3}, "mean_difference": 0.0, "mean_absolute_difference_as_percent_of_the_mean_size": null, "mean_absolute_difference_in_changes_between_members_as_percent_of_their_mean_size": null}, "HSE06 against r²SCAN": {"on_each_member's_sign": {"agree": 0, "disagree": 0, "too_close_to_tell": 2}, "on_each_pair's_order": {"agree": 0, "disagree": 0, "too_close_to_tell": 1}, "mean_difference": 0.0, "mean_absolute_difference_as_percent_of_the_mean_size": null, "mean_absolute_difference_in_changes_between_members_as_percent_of_their_mean_size": null}}}, {"quantity": "the gap between the cell's own filled and empty bands, at the undoped lattice, in eV", "methods_and_checks": ["Plane-wave PAW calculations in VASP 6.6.1 (our patched build) of ordered supercells with the undoped lattice, on r²SCAN's structures (with rVV10 in a layered host), with no spin–orbit coupling. Our own script unfolds their bands onto the host's. It's over the k-points that were run, and counts the dopant's own bands. It's negative where they overlap, and isn't given where the carriers are clearly free or a band is partly filled."], "members": [{"member": "1.39% of the O sites (5.9×10²⁰ cm⁻³)", "r²SCAN": 1.242, "TASK": 2.079, "LAK": 1.482}, {"member": "2.78% of the O sites (1.2×10²¹ cm⁻³)", "HSE06": 2.414, "r²SCAN": 1.229, "TASK": 2.07, "LAK": 1.481}, {"member": "6.25% of the O sites (2.6×10²¹ cm⁻³)", "note": "In HSE06 a band edge isn't well defined.", "HSE06": 2.18, "r²SCAN": 1.093, "TASK": 1.94, "LAK": 1.373}], "agreement": {"margin": 0.01, "all methods": {"on_each_member's_sign": {"agree": 3, "disagree": 0}, "on_each_pair's_order": {"agree": 2, "disagree": 0, "too_close_to_tell": 1}}, "TASK against r²SCAN": {"on_each_member's_sign": {"agree": 3, "disagree": 0}, "on_each_pair's_order": {"agree": 2, "disagree": 0, "too_close_to_tell": 1}, "mean_difference": 0.842, "mean_absolute_difference_as_percent_of_the_mean_size": 70.8, "mean_absolute_difference_in_changes_between_members_as_percent_of_their_mean_size": 6.7}, "LAK against r²SCAN": {"on_each_member's_sign": {"agree": 3, "disagree": 0}, "on_each_pair's_order": {"agree": 2, "disagree": 0, "too_close_to_tell": 1}, "mean_difference": 0.257, "mean_absolute_difference_as_percent_of_the_mean_size": 21.7, "mean_absolute_difference_in_changes_between_members_as_percent_of_their_mean_size": 26.8}, "HSE06 against r²SCAN": {"on_each_member's_sign": {"agree": 2, "disagree": 0}, "on_each_pair's_order": {"agree": 1, "disagree": 0}, "mean_difference": 1.14, "mean_absolute_difference_as_percent_of_the_mean_size": 97.8, "mean_absolute_difference_in_changes_between_members_as_percent_of_their_mean_size": 72.1}}}, {"quantity": "the change in the gap between the host's band edges, at the undoped lattice, in eV", "methods_and_checks": ["Plane-wave PAW calculations in VASP 6.6.1 (our patched build) of ordered supercells with the undoped lattice, on r²SCAN's structures (with rVV10 in a layered host), with no spin–orbit coupling. Our own script unfolds their bands onto the host's. None of these functionals has the carriers' dynamical screening, which narrows a real doped crystal's gap, and only the hybrid has part of their exchange. The gap's narrowing by carriers missed our check: for Si in β-Ga₂O₃ and Zn in GaAs, HSE06 gave only about 12% of that inferred from measurements, and the meta-GGAs about 5%. For 11 isovalent dopants in tetrahedral hosts and In₂O₃, HSE06's change of gap, with the lattice free, always had the measured sign, and a median error of 0.02 eV, or 18% (15 to 34% in the meta-GGAs). It missed our check on the differences between one host's dopants. The array's shape matters. For 147 dopants in two shapes of cell, scaled to one concentration, r²SCAN's change of gap differed by a median of 0.012 eV (28% of it), and for one in ten by over 0.04 eV, or more than its own size. The edges are the host's own, at Γ and at Γ, and each is the mean of any states that the dopant splits, at one k-point of the cell. Its own states, a split-off one or another valley may lie further into the gap."], "members": [{"member": "1.39% of the O sites (5.9×10²⁰ cm⁻³)", "r²SCAN": 0.022, "TASK": 0.022, "LAK": 0.029}, {"member": "2.78% of the O sites (1.2×10²¹ cm⁻³)", "HSE06": -0.1, "r²SCAN": -0.004, "TASK": 0.002, "LAK": 0.017}, {"member": "6.25% of the O sites (2.6×10²¹ cm⁻³)", "note": "In HSE06 a band edge isn't well defined.", "r²SCAN": -0.139, "TASK": -0.128, "LAK": -0.092}], "agreement": {"margin": 0.01, "all methods": {"on_each_member's_sign": {"agree": 2, "disagree": 1}, "on_each_pair's_order": {"agree": 3, "disagree": 0}}, "TASK against r²SCAN": {"on_each_member's_sign": {"agree": 2, "disagree": 0, "too_close_to_tell": 1}, "on_each_pair's_order": {"agree": 3, "disagree": 0}, "mean_difference": 0.00567, "mean_absolute_difference_as_percent_of_the_mean_size": 10.3, "mean_absolute_difference_in_changes_between_members_as_percent_of_their_mean_size": 6.8}, "LAK against r²SCAN": {"on_each_member's_sign": {"agree": 2, "disagree": 0, "too_close_to_tell": 1}, "on_each_pair's_order": {"agree": 3, "disagree": 0}, "mean_difference": 0.025, "mean_absolute_difference_as_percent_of_the_mean_size": 45.5, "mean_absolute_difference_in_changes_between_members_as_percent_of_their_mean_size": 24.8}}}, {"quantity": "the change in the gap once the lattice is free, in eV", "methods_and_checks": ["Plane-wave PAW calculations in VASP 6.6.1 (our patched build) of ordered supercells with the undoped lattice, on r²SCAN's structures (with rVV10 in a layered host), with no spin–orbit coupling. Our own script unfolds their bands onto the host's. None of these functionals has the carriers' dynamical screening, which narrows a real doped crystal's gap, and only the hybrid has part of their exchange. The gap's narrowing by carriers missed our check: for Si in β-Ga₂O₃ and Zn in GaAs, HSE06 gave only about 12% of that inferred from measurements, and the meta-GGAs about 5%. For 11 isovalent dopants in tetrahedral hosts and In₂O₃, HSE06's change of gap, with the lattice free, always had the measured sign, and a median error of 0.02 eV, or 18% (15 to 34% in the meta-GGAs). It missed our check on the differences between one host's dopants. The array's shape matters. For 147 dopants in two shapes of cell, scaled to one concentration, r²SCAN's change of gap differed by a median of 0.012 eV (28% of it), and for one in ten by over 0.04 eV, or more than its own size. The edges are the host's own, at Γ and at Γ, and each is the mean of any states that the dopant splits, at one k-point of the cell. Its own states, a split-off one or another valley may lie further into the gap. To that is added the undoped host's change of gap, in r²SCAN, under the strain that would free the doped cell."], "members": [{"member": "1.39% of the O sites (5.9×10²⁰ cm⁻³)", "r²SCAN": 0.011, "TASK": 0.011, "LAK": 0.018}, {"member": "2.78% of the O sites (1.2×10²¹ cm⁻³)", "HSE06": -0.122, "r²SCAN": -0.025, "TASK": -0.02, "LAK": -0.005}, {"member": "6.25% of the O sites (2.6×10²¹ cm⁻³)", "note": "In HSE06 a band edge isn't well defined.", "r²SCAN": -0.191, "TASK": -0.18, "LAK": -0.144}], "agreement": {"margin": 0.01, "all methods": {"on_each_member's_sign": {"agree": 2, "disagree": 0, "too_close_to_tell": 1}, "on_each_pair's_order": {"agree": 3, "disagree": 0}}, "TASK against r²SCAN": {"on_each_member's_sign": {"agree": 3, "disagree": 0}, "on_each_pair's_order": {"agree": 3, "disagree": 0}, "mean_difference": 0.00533, "mean_absolute_difference_as_percent_of_the_mean_size": 7.0, "mean_absolute_difference_in_changes_between_members_as_percent_of_their_mean_size": 5.4}, "LAK against r²SCAN": {"on_each_member's_sign": {"agree": 2, "disagree": 0, "too_close_to_tell": 1}, "on_each_pair's_order": {"agree": 3, "disagree": 0}, "mean_difference": 0.0247, "mean_absolute_difference_as_percent_of_the_mean_size": 32.6, "mean_absolute_difference_in_changes_between_members_as_percent_of_their_mean_size": 19.8}}}, {"quantity": "the lattice's mean linear strain over the dopants' density, in Å³", "methods_and_checks": ["r²SCAN in VASP 6.6.1 (our patched build): the stress of an ordered supercell, relaxed at the undoped lattice, over the host's stiffness. Against measured lattices, for 17 dopants in Si, Ge, diamond, GaAs, GaSb and two oxides, the median error in the strain over the dopants' density was 0.25 Å³, or 9%, with every sign right, which passed our check. In those oxides, Nb's in SrTiO₃ was 1% too large, and Sn's in In₂O₃ 37% too small. It has no layered host."], "members": [{"member": "1.39% of the O sites (5.9×10²⁰ cm⁻³)", "r²SCAN": 3.87}, {"member": "2.78% of the O sites (1.2×10²¹ cm⁻³)", "r²SCAN": 3.97}, {"member": "6.25% of the O sites (2.6×10²¹ cm⁻³)", "note": "In HSE06 a band edge isn't well defined.", "r²SCAN": 4.12}]}]}